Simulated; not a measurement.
{"formula": "LuPt2Si", "space_group": "Pnma", "property": "dilute substitutional solute", "of": {"solute": "Ga"}, "method": {"name": "r²SCAN supercell, relaxed in a fixed cell and corrected for its strain", "program": "dft", "known_error": "In pure non-magnetic metals, plain r²SCAN missed 22 measured heats of solution by 0.13 eV on average and up to 0.5, 32 changes of volume by 0.6 Å³ and up to 3.8, with transition metals' the worst, and 18 bindings with a vacancy by 0.07 eV and up to 0.2, and all three heats at saturation were 0.3 to 0.7 eV too high; no compound was checked."}, "notes": ["One atom of Ga took the place of one of Si or Lu or Pt in a supercell of 64 atoms that repeats every 10.8 Å, and the atoms were relaxed in the fixed cell. Each of three unlike sites was calculated.", "The values leave out spin–orbit coupling."], "structure": {"cell": {"a": 7.169, "b": 6.93, "c": 5.421}, "sites": [["Lu", "4c", 0.0257, 0.25, 0.1352], ["Pt", "8d", 0.1833, 0.0503, 0.5912], ["Si", "4c", 0.3809, 0.25, 0.866]], "relaxed_in": "r²SCAN", "starting_structure": "a calculated one from the Materials Project"}, "values": {"replaces": "Si", "heat_of_solution_from_its_element_eV": -0.78, "chemical_potential_of_the_replaced_atom_for_that_heat_from_its_element_eV": -1.17, "heat_of_solution_at_saturation_eV": -0.01, "change_of_volume_Å3_per_solute_atom": 3.1}, "ground_state": {"method": "r²SCAN", "program": "dft", "energy_above_hull_meV_per_atom": 0, "magnetic_order": "none"}, "notes_on_the_results": {"notes": ["Its heat of solution on Si is −0.78 eV, counted from α-Ga (space group Cmce), so dissolving it gives off heat. That is for the growth of the host that favours the solute most, with a chemical potential, counted from the element at 0 K, of −1.17 eV for Si, in equilibrium with solid Lu₄Pt₁₂Si (structure by analogy) and solid Lu₃Pt₅Si (structure by analogy). The heat would be 0.46 eV on Lu and 0.60 eV on Pt, in the growth that favours each. So those differences needn't be site preferences. The Ga prefers the site of Si to that of Pt by 1.41 eV where the host is grown poorest in Si, the site of Si to that of Lu by 0.70 eV where it is poorest in Lu, and the site of Si to that of Lu by 0.71 eV where it is poorest in Pt. At saturation the heat on Si is −0.01 eV, with chemical potentials, counted from the elements at 0 K, of −0.78 eV for Ga and −1.17 eV for Si, in equilibrium with solid LuPt₂Ga from OQMD. That heat depends on how stable solid LuPt₂Ga really is, for which only a predicted structure was used. With little or no cost even then, it may dissolve far beyond the dilute limit, or form a compound that isn't listed.", "With the Ga on Si, relaxing moves the nearest atoms: 6 Pt by 0.06 Å outwards on average; 3 Lu by 0.01 Å inwards on average. The Ga ends 0.02 Å off the site, and as nearest neighbours has 6 Pt at 2.53 to 2.62 Å and 3 Lu at 2.89 to 2.94 Å. By the cell's stress and the host's bulk modulus, each atom of Ga would swell the crystal by 3.1 Å³, or 18% of a mean atom's volume. This state has no moments, and no run started with one on the solute.", "On Lu the Ga would change the volume by −4.1 Å³, and has 5 Si at 2.73 to 3.66 Å, 10 Pt at 2.75 to 3.73 Å and 1 Lu at 3.49 Å. On Pt it would change the volume by +1.9 Å³, and has 3 Si at 2.61 to 2.70 Å, 4 Pt at 2.64 to 2.77 Å and 3 Lu at 2.98 to 3.12 Å.", "No site between the atoms was calculated. Each cell was relaxed again after the Ga had been pushed 0.3 Å off its place, so that no symmetry could hold it. That gained no more than 0.02 eV. A lower form may still have been missed. Zero-point motion and the entropy of vibrations are left out."]}, "run_times": {"this_property": ["Choice of a supercell: 2 s on 16 vCPUs (AMD EPYC).", "r²SCAN single point, 9 runs: from 30 s (16 atoms, 576 k-points) to 12 min (64 atoms, 144 k-points) on 16 vCPUs (Intel Xeon), summing to 39 min.", "r²SCAN relaxation in a fixed cell, 9 runs (64 atoms, 3×3×3 k-mesh): from 2.1 min (4 steps) to 6.5 min (5 steps) on 16 vCPUs (Intel Xeon), summing to 31 min.", "Together these used 19 vCPU-hours.", "Its runs, timed or not, include those on the perfect crystal, but not any shared ones behind its elements' energies and its competing phases."]}}